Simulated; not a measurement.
{"reaction": "[TaO(OH)₃(H₂O)₂] + C₃H₄O₄ ⇌ [Ta(C₃H₂O₄)(OH)₃(H₂O)] + 2 H₂O", "what": "Exchange of hydroxide, oxide or water for C₃H₄O₄, to give Ta(V) with 1 × malonate, at a net charge of 0", "ligand": {"name": "malonate", "as_a_neutral_molecule": "C₃H₄O₄", "SMILES_without_its_movable_protons,_and_with_its_donors_numbered": "[O-:1]C(=[O:2])CC([O-:3])=[O:4]"}, "about": "An equilibrium in water at 25 °C and infinite dilution, of the sort that decides what wet etches, cleans and polishes dissolve and keep in solution. A complex here has one central atom, and is given in its lowest form found, with whatever number of bound waters that has. Ions and ligands are crossed to fill series, so many of these species would really precipitate, polymerise or react further, or form too slowly to be seen, and none of that is considered.", "series": ["Exchange of hydroxide, oxide or water for C₃H₄O₄, to give M(V) with 1 × malonate, at a net charge of 0", "Exchange of hydroxide, oxide or water for L, with a charge of 0, to give Ta(V) with 1 × L, at a net charge of 0", "Exchange of hydroxide, oxide or water for C₃H₄O₄, to give Ta(V) with n × malonate, at a net charge of 0", "Exchange of hydroxide, oxide or water for C₃H₄O₄, to give Ta(V) with 1 × malonate, at a net charge of q"], "method": {"solvent": "There are two models of the water, both inside a continuum. The fuller one gives each solute 12 explicit outer waters, beyond any that are bound to its centre. The other has no outer waters. The continuum has no hydrogen bonds, and hydrates small or highly charged ions too weakly, so without outer waters a reaction that neutralises charge is often too favourable by many powers of ten.", "structures": "The learned potential OrbMol-v2, with a cheap continuum and corrections from DFT, searched the number of bound waters, the donors, the protons' places, the shape and the conformation. The lowest forms were then relaxed in B3LYP-D4 by PySCF, in C-PCM water with SMD's radii, with def2-SVP on H to F, def2-TZVP on heavier atoms (less the main groups' f functions), and diffuse functions on N, chalcogens and halogens. They were ranked by their free energy in ωB97M-V, the main method, less 8 kJ/mol for each bound water, which is our estimate of its gain from outer waters. The lowest was given outer waters, as were any close second and any likely form with one or two more bound waters, which may last only among outer ones. The lowest of those was then taken, by that method and the potential's vibrations, or by DFT's own where those were in doubt. It's used in every method. The model with no outer waters uses the form from which that cluster was begun, which needn't be its own lowest. Except under its clusters, a species is described below as it is with no outer waters.", "outer_waters": "The learned potential searched about 250 arrangements of the outer waters on that form, and B3LYP-D4 relaxed the whole of the likeliest cluster in which the solute keeps its protons and ligands. Its vibrations are from one-sided differences of DFT's forces, less the potential's estimate of their anharmonic error. A solute X has the chemical potential of X(H₂O)₁₂, less that of (H₂O)₁₂ at a twelfth of the liquid's concentration. One minimum so stands for the liquid's many arrangements. Bound waters may come off as it relaxes, which leaves more than 12 outer ones, and those further ones are subtracted at water's own chemical potential. The solute's conformation isn't searched again among the waters, so it may keep an inner hydrogen bond that they would really open. A free ligand, or an ion with only water's ligands, usually has the mean of two or three independent searches. Any CCSD(T) value with outer waters is ωB97M-V's, plus what CCSD(T) changes in the reaction without them, in which each proton is for this counted as H₃O⁺ less H₂O. There is none if a species has another form among the waters.", "free_energies": "All methods share the terms for nuclear motion: a rigid rotor with B3LYP-D4's unscaled harmonic vibrations, from differences of its forces, with Grimme's free-rotor entropy for modes under about 100 cm⁻¹. Small imaginary wavenumbers, which waters' nearly free turns often give, count as real. The terms include the spin's multiplicity and the symmetry number, which for a complex and its clusters is that of its donors on the nearest ideal polyhedron, halved if it's chiral and its ligand isn't. A linear complex has the whole molecule's, if that is larger. Other forms, conformers and orbital degeneracy aren't counted. Solutes are at 1 mol/L, and water is the pure liquid.", "stand_ins": "So it searched again, with a closed-shell element standing in for the centre, for the outer waters of [TaO(OH)₃(H₂O)₂], and for the outer waters of [Ta(C₃H₂O₄)(OH)₃(H₂O)]. DFT relaxed both results with the real element, and the second was taken if it was clearly lower or a new form.", "open_forms": "Where one of the free ligand's lowest forms was closed by a hydrogen bond from an acidic OH, its open conformers were searched too, and the lowest was also given outer waters, unless it lay far higher.", "energies": "Final energies are single points by PySCF, in the def2-TZVPD basis with density fitting, in SMD's continuum of water at 25 °C, with SMD18's radii for Br and I and at least 2 Å for each metal. Elements past Kr have def2's scalar-relativistic core potentials, and there is no other relativity, no spin–orbit coupling and no counterpoise correction. The second continuum is C-PCM, with 1.2 times the van der Waals radii (1.32 Å for H, and at least 2.4 Å for metals) and no surface tensions. The values in a vacuum are on the same structures. There most ions with two or more negative charges don't bind their last electrons, which only the basis holds in. CCSD(T) is a composite estimate of its basis limit in a vacuum, with ωB97M-V's solvation energy added: Hartree–Fock in quadruple zeta, MP2's correlation extrapolated from triple and quadruple zeta (both by PySCF), and Psi4's DLPNO-CCSD(T) less its local MP2 in triple zeta, with its normal cut-offs, but for a tight one on pairs and looser ones on triples. The bases are jun-cc-pV(n+d)Z for H, B to F and Al to Cl, cc-pwCVnZ for the d block, and aug-cc-pwCVnZ less its highest diffuse shell for the heavier p block, with core potentials from Cu on. The d block's outer cores and the heavier p block's d shells are correlated, and other cores are frozen. On 14 small reactions of ours, the local approximation was 0.014 eV (0.6% of their mean size) from canonical CCSD(T) on average, and at most 0.04 eV (3%), and bound every complex a little too weakly. The local approximation can err more for a metal's oxo ions than for other species. On seven such reactions it was within 0.04 eV of canonical CCSD(T) for four, and off by 1.0, 2.2 and 2.3 powers of ten for the rest, the last being for HMnO₄'s pKa with no outer waters, which it puts at −2.0 against the canonical −4.3 (about 50% off).", "water": "With outer waters, a water molecule's chemical potential is the step from (H₂O)₁₂ to (H₂O)₁₃, by the means of about 16 searches of each. Without them, it's that of one molecule in the continuum, at 55.34 mol/L.", "properties": "Charges, spins and Wiberg's bond orders are of ωB97M-V's orbitals in SMD, in intrinsic atomic orbitals that are built on the free atoms' Hartree–Fock orbitals. The frontier levels are that calculation's too, where the lowest empty one is often a diffuse state, and the dipole is about the centre of mass.", "tests": "Of 464 species that were searched again with twice the starts, 13 came out over 14 kJ/mol lower with outer waters, which is 2.5 powers of ten in a constant, and 13 as much higher. The largest fall was 25 kJ/mol. Of 925 searches of outer waters on ions that had several, 1 ended over 25 kJ/mol above their middle one, or the lower of two. Such a stray is left out, but wouldn't be noticed in a complex with a ligand, which nearly always has only one. In 189 reactions with no outer waters, ωB97M-V/def2-QZVPPD was 2.9 kJ/mol from the main method on average (4.2% of their free energies' mean size). In 189 reactions with no outer waters, ωB97M-V by Psi4 was 0.9 kJ/mol from the main method on average (1.3% of their free energies' mean size).", "runs": "The runs below include those on rival forms, whose warnings needn't apply to the forms that are used."}, "results": [{"model": "with 12 outer waters", "equation": "[TaO(OH)₃(H₂O)₂] + C₃H₄O₄ ⇌ [Ta(C₃H₂O₄)(OH)₃(H₂O)] + 2 H₂O", "known_error": "We found too few measured constants of this sort to check it. As a rough guide, this is the check of our binding constants. Against 553 binding constants that were measured, or follow from measured constants, ωB97M-V's values with 12 outer waters were 2.5 powers of ten off on average (50% of their mean size), with a mean error of +1.8.", "scatter": "Independent searches of one solute's outer waters scatter by about 6 kJ/mol, which here is a standard deviation of about 1.4 in the value.", "log₁₀ K of exchange": {"ωB97M-V": 5.0, "PBE0-D3(BJ)": 5.9, "r²SCAN-D4": 4.9}}, {"model": "with no outer waters", "equation": "[TaO(OH)₃(H₂O)₂] + C₃H₄O₄ ⇌ [Ta(C₃H₂O₄)(OH)₃(H₂O)] + 2 H₂O", "known_error": "We found too few measured constants of this sort to check it. As a rough guide, this is the check of our binding constants. Against 553 binding constants that were measured, or follow from measured constants, ωB97M-V's values with no outer waters were 9.3 powers of ten off on average (185% of their mean size), with a mean error of +9.3.", "log₁₀ K of exchange": {"ωB97M-V": 8.9, "PBE0-D3(BJ)": 9.4, "r²SCAN-D4": 9.1, "LC-ωPBE-D3(BJ)": 10.1}, "in_another_continuum": {"ωB97M-V in C-PCM": 9.4}}], "species": [{"species": "[TaO(OH)₃(H₂O)₂]", "spin": "singlet", "coordination_number": 6, "shape": "distorted octahedral", "opposite_each_other": ["H₂O and O", "H₂O and OH", "OH and OH"], "bonds_to_the_centre": [{"donor": "O", "B3LYP-D4_lengths_Å": [1.771], "ωB97M-V_bond_orders": [1.7]}, {"donor": "OH", "B3LYP-D4_lengths_Å": [1.96, 1.98, 1.981], "ωB97M-V_bond_orders": [0.83, 0.78, 0.77]}, {"donor": "H₂O", "B3LYP-D4_lengths_Å": [2.268, 2.445], "ωB97M-V_bond_orders": [0.3, 0.19]}], "ωB97M-V_charges_e": {"Ta": 1.89, "OH, on average": -0.46, "H₂O, on average": 0.16, "O": -0.81}, "most_positive_proton": {"on": "O", "ωB97M-V_charge_e": 0.441, "B3LYP-D4_bond_length_Å": 0.971}, "ωB97M-V_levels_eV": {"highest filled": -10.552, "lowest empty": 0.612}, "ωB97M-V_dipole_D": 18.75, "CCSD_T1_diagnostic": 0.0189, "symmetry_number": 1, "searched": {"relaxations by the learned potential": 264, "constitutions ranked by DFT": 14}, "its_clusters_with_outer_waters": [{"hydrogen_bonds_given_to_the_outer_waters": 6, "hydrogen_bonds_taken_from_them": 4, "ωB97M-V_charge_on_them_e": 0.1, "B3LYP-D4_bonds_to_the_centre_Å": {"O": [1.796], "OH": [1.96, 1.962, 2.007], "H₂O": [2.196, 2.381]}}, {"hydrogen_bonds_given_to_the_outer_waters": 7, "hydrogen_bonds_taken_from_them": 6, "ωB97M-V_charge_on_them_e": 0.1, "B3LYP-D4_bonds_to_the_centre_Å": {"O": [1.787], "OH": [1.928, 1.988, 2.009], "H₂O": [2.242, 2.423]}}]}, {"species": "C₃H₄O₄", "spin": "singlet", "the_ligands'_movable_protons_are_on": {"carboxyl O": 2}, "most_positive_proton": {"on": "O", "ωB97M-V_charge_e": 0.434, "B3LYP-D4_bond_length_Å": 0.977}, "ωB97M-V_most_negative_donor's_charge_e": -0.59, "ωB97M-V_levels_eV": {"highest filled": -10.992, "lowest empty": 0.852}, "ωB97M-V_dipole_D": 4.01, "CCSD_T1_diagnostic": 0.0157, "symmetry_number": 1, "searched": {"relaxations by the learned potential": 352, "constitutions ranked by DFT": 2}, "its_clusters_with_outer_waters": [{"hydrogen_bonds_given_to_the_outer_waters": 2, "hydrogen_bonds_taken_from_them": 4, "ωB97M-V_charge_on_them_e": 0.11}, {"hydrogen_bonds_given_to_the_outer_waters": 2, "hydrogen_bonds_taken_from_them": 5, "ωB97M-V_charge_on_them_e": 0.05}, {"hydrogen_bonds_given_to_the_outer_waters": 2, "hydrogen_bonds_taken_from_them": 3, "ωB97M-V_charge_on_them_e": 0.13}]}, {"species": "[Ta(C₃H₂O₄)(OH)₃(H₂O)]", "spin": "singlet", "coordination_number": 6, "shape": "distorted octahedral", "opposite_each_other": ["H₂O and OH", "OH and carboxyl O of C₃H₂O₄", "OH and carboxyl O of C₃H₂O₄"], "bonds_to_the_centre": [{"donor": "carboxyl O of C₃H₂O₄", "B3LYP-D4_lengths_Å": [2.039, 2.05], "ωB97M-V_bond_orders": [0.59, 0.57]}, {"donor": "OH", "B3LYP-D4_lengths_Å": [1.905, 1.909, 1.91], "ωB97M-V_bond_orders": [0.99, 0.97, 0.97]}, {"donor": "H₂O", "B3LYP-D4_lengths_Å": [2.288], "ωB97M-V_bond_orders": [0.29]}], "ωB97M-V_charges_e": {"Ta": 2.01, "C₃H₂O₄": -1.18, "H₂O": 0.19, "OH, on average": -0.34}, "most_positive_proton": {"on": "O", "ωB97M-V_charge_e": 0.445, "B3LYP-D4_bond_length_Å": 0.972}, "ωB97M-V_levels_eV": {"highest filled": -10.367, "lowest empty": 0.627}, "ωB97M-V_dipole_D": 13.06, "CCSD_T1_diagnostic": 0.0184, "symmetry_number": 1, "searched": {"relaxations by the learned potential": 660, "constitutions ranked by DFT": 90}, "B3LYP-D4_harmonic_wavenumbers_cm⁻¹": "44 73 82 94 102 134 151 172 179 194 217 230 239 262 265 271 283 320 351 401 410 427 432 458 465 557 642 645 648 663 692 721 801 966 973 986 1167 1278 1304 1362 1381 1595 1672 1702 3047 3166 3735 3798 3811 3814 3820", "B3LYP-D4_atoms_Å": "Ta 0.000 0.000 0.000; O -1.043 1.064 1.409; C -1.740 0.813 2.487; O -2.424 1.674 3.029; C -1.638 -0.587 3.067; C -1.620 -1.726 2.064; O -0.929 -1.534 0.969; O -2.199 -2.782 2.289; H -2.435 -0.747 3.801; H -0.671 -0.632 3.601; O 1.441 -0.142 1.771; O 0.861 1.648 -0.435; O 1.285 -1.193 -0.757; O -1.291 -0.002 -1.400; H 1.331 0.502 2.490; H 0.809 2.528 -0.033; H -1.445 0.698 -2.054; H 2.389 -0.152 1.556; H 1.945 -1.777 -0.355", "its_clusters_with_outer_waters": [{"hydrogen_bonds_given_to_the_outer_waters": 5, "hydrogen_bonds_taken_from_them": 6, "ωB97M-V_charge_on_them_e": 0.1, "B3LYP-D4_bonds_to_the_centre_Å": {"carboxyl O of C₃H₂O₄": [2.049, 2.069], "OH": [1.908, 1.91, 1.936], "H₂O": [2.209]}}], "the_first_cluster's_B3LYP-D4_atoms_Å": "Ta 0.000 0.000 0.000; O -1.313 1.161 1.099; C -2.278 0.975 1.944; O -2.934 1.917 2.397; C -2.563 -0.444 2.400; C -2.365 -1.543 1.374; O -1.394 -1.409 0.521; O -3.086 -2.543 1.383; H -3.569 -0.508 2.828; H -1.842 -0.654 3.212; O 0.782 -0.383 2.030; O 1.056 1.588 -0.065; O 1.352 -1.298 -0.483; O -0.787 0.150 -1.734; H 0.884 0.398 2.659; H 0.904 2.389 0.531; H -0.400 0.732 -2.419; H 1.579 -0.964 2.095; H 2.022 -1.634 0.168; O 2.785 -2.137 1.635; H 3.742 -2.071 1.770; H 2.539 -3.099 1.707; O 1.221 1.849 -2.994; H 1.189 2.027 -2.034; H 1.695 0.981 -3.045; O 0.477 -4.062 -0.690; H -0.498 -4.185 -0.583; H 0.622 -3.096 -0.718; O 0.747 3.572 1.605; H 1.434 4.251 1.391; H -0.148 3.996 1.614; O 1.795 -4.632 1.618; H 2.415 -5.357 1.449; H 1.296 -4.510 0.766; O 0.937 1.722 3.578; H 0.929 2.470 2.928; H 1.767 1.813 4.070; O 3.470 3.454 -3.223; H 2.651 2.907 -3.297; H 4.111 3.026 -3.811; O 2.884 5.052 0.786; H 3.529 5.264 1.478; H 3.256 4.259 0.319; O -1.853 4.386 1.691; H -2.274 3.531 1.951; H -2.077 5.005 2.403; O 2.443 -0.622 -2.970; H 3.407 -0.570 -2.886; H 2.126 -0.924 -2.088; O -2.218 -4.544 -0.328; H -2.719 -4.463 -1.154; H -2.566 -3.823 0.251; O 3.682 2.770 -0.521; H 2.872 2.234 -0.409; H 3.691 3.006 -1.478"}], "run_times": ["a search by a learned potential (OrbMol-v2, with a cheap continuum), with single points by B3LYP-D4 in C-PCM water in PySCF, 3 runs (3 to 14 atoms): 18 to 197 s each on 8 vCPUs (AMD EPYC, Intel Xeon).", "relaxation of the likeliest forms by B3LYP-D4 in C-PCM water, in PySCF, 4 runs (14 to 25 atoms): 266 to 812 s each on 8 vCPUs (AMD EPYC).", "a search by a learned potential (OrbMol-v2, with a cheap continuum), with single points and forces by B3LYP-D4 in C-PCM water in PySCF, 2 runs (11 to 20 atoms): 156 to 181 s each on 8 vCPUs (AMD EPYC).", "relaxation of the likeliest forms by B3LYP-D4 in C-PCM water, in PySCF, 4 runs (3 to 11 atoms): 17 to 144 s each on 4 vCPUs (AMD EPYC, Intel Xeon).", "vibrations by B3LYP-D4 in C-PCM water, in PySCF, 4 runs (3 to 11 atoms): 5 to 230 s each on 4 vCPUs (AMD EPYC, Intel Xeon).", "def2-TZVPD single points in PySCF, in four functionals in SMD water, and in ωB97M-V also in C-PCM and a vacuum, 17 runs (3 to 22 atoms): 11 to 1,100 s each on 4 vCPUs (AMD EPYC, Intel Xeon).", "vibrations by B3LYP-D4 in C-PCM water, in PySCF, 4 runs (14 to 22 atoms): 143 to 888 s each on 16 vCPUs (AMD EPYC, Intel Xeon).", "a search for forms with more bound waters by a learned potential (OrbMol-v2, with a cheap continuum), with single points by B3LYP-D4 in C-PCM water in PySCF, 2 runs (17 to 25 atoms): 41 to 84 s each on 8 vCPUs (AMD EPYC).", "a search of outer waters by a learned potential (OrbMol-v2, with a cheap continuum), 12 runs (47 to 58 atoms): 566 to 1,184 s each on 32 vCPUs (AMD EPYC, Intel Xeon).", "relaxation with outer waters by B3LYP-D4 in C-PCM water, in PySCF, 18 runs (47 to 58 atoms): 398 to 1,634 s each on 16 vCPUs (AMD EPYC, Intel Xeon).", "a search of outer waters by a learned potential (OrbMol-v2, with a cheap continuum), with a closed-shell stand-in for the centre, 6 runs (50 to 58 atoms): 758 to 1,925 s each on 32 vCPUs (AMD EPYC, Intel Xeon).", "def2-TZVPD single points in PySCF, in three functionals in SMD water, 10 runs (47 to 50 atoms): 655 to 1,145 s each on 16 vCPUs (AMD EPYC, Intel Xeon).", "vibrations with outer waters by B3LYP-D4 in C-PCM water, in PySCF, 10 runs (47 to 55 atoms): 1,331 to 4,584 s each on 32 vCPUs (AMD EPYC, Intel Xeon).", "a search by a learned potential (OrbMol-v2, with a cheap continuum), with single points by B3LYP-D4 in C-PCM water in PySCF (25 atoms): 440 s on 16 vCPUs (Intel Xeon).", "a search by a learned potential (OrbMol-v2, with a cheap continuum), with single points and forces by B3LYP-D4 in C-PCM water in PySCF, 2 runs (25 to 28 atoms): 590 to 921 s each on 16 vCPUs (AMD EPYC).", "def2-TZVPD single points in PySCF, in four functionals in SMD water, and in ωB97M-V also in C-PCM and a vacuum (25 atoms): 582 s on 8 vCPUs (AMD EPYC).", "def2-TZVPD single points in PySCF, in three functionals in SMD water, 2 runs (55 to 58 atoms): 1,244 to 1,276 s each on 32 vCPUs (AMD EPYC, Intel Xeon)."]}